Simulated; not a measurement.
{"formula": "Tb3CuAl3Ge2", "space_group": "P-62m", "property": "orbital make-up of the electronic states", "method": {"name": "r²SCAN, with Löwdin's projections of the states", "program": "our DFT code", "known_error": "In our tests on 61 crystals, our DFT code and VASP agreed within 0.05 eV on a centre and 1 point on a share nine times in ten, but another choice of orbitals often changes a share by 10 to 60% of itself, and typically moves a centre by 0.1 eV, or by 0.3 for an early metal's d and 0.7 for a metal's p."}, "notes": ["Our DFT code projects the states on free atoms' orbitals, made orthogonal by Löwdin's method, and our own script averages over energy, so counts and shares are approximate.", "A shell's centre is the mean energy of the middle 80% of its filled states, over all its element's atoms, and its marks are the means around their 10% and 90% points. Its count includes its share of the bonds, so a formally empty shell has one too.", "Energies are from the Fermi level, and states are counted down to −12 eV, or −17 for Tb 5d, Al 3p, Ge 4s and Ge 4p. A shell may have gaps between its marks, so its centre is a mean and needn't be a level. Weight in a distant band can pull a mark far out, and the centre too.", "Densities of states are of both spins, and are converged to about 5%, except beside narrow peaks and in dips. Those at the Fermi level are averaged over about 0.1 eV, so beside a steep edge they take in its tail.", "The rest of the states lies in shells that aren't named, such as most elements' outer s, or in no orbital, as between the atoms. Most metals' empty p shells aren't projected on, so their neighbours' counts and shares take in part of that weight.", "The d shell of Tb is wide enough to take in part of the neighbours' states, so its weight in the filled states and at the Fermi level can be too high.", "The remaining notes are on the crystal's structure and ground state.", "Tb is calculated as trivalent, with its 4f electrons held in the core, so their moment and levels are left out. Its PAW file is pslibrary's, regenerated with an added f projector that was set by agreement with VASP."], "structure": {"cell": {"a": 6.994, "c": 4.176}, "sites": [["Tb", "3f", 0.4024, 0, 0], ["Cu", "1a", 0, 0, 0], ["Al", "3g", 0.7696, 0, 0.5], ["Ge", "2d", "1/3", "2/3", 0.5]], "relaxed_in": "r²SCAN", "starting_structure": "a calculated one from the Open Quantum Materials Database"}, "values": {"filled_shells": {"Tb 5d": {"electrons_per_atom": 2.3, "centre_eV": -2.56, "lower_mark_eV": -7.0, "upper_mark_eV": -0.4}, "Cu 3d": {"electrons_per_atom": 9.7, "centre_eV": -3.85, "lower_mark_eV": -4.4, "upper_mark_eV": -3.1}, "Al 3p": {"electrons_per_atom": 2.2, "centre_eV": -3.36, "lower_mark_eV": -8.0, "upper_mark_eV": -0.8}, "Ge 4s": {"electrons_per_atom": 1.3, "centre_eV": -8.95, "lower_mark_eV": -10.0, "upper_mark_eV": -4.9}, "Ge 4p": {"electrons_per_atom": 3.0, "centre_eV": -2.88, "lower_mark_eV": -5.5, "upper_mark_eV": -1.2}}, "states_at_the_fermi_level_per_eV_per_atom": 0.38, "mean_states_per_eV_per_atom_in_ranges_from_the_fermi_level": {"−1.5 to 0 eV": 0.36, "−0.3 to 0 eV": 0.44, "0 to 0.3 eV": 0.36, "0 to 1.5 eV": 0.4}, "shares_at_the_fermi_level_percent": {"Tb 5d": 50, "Al 3p": 19, "Ge 4p": 15, "Cu 3d": 4, "Ge 4s": 1, "the rest": 10}, "states_at_the_fermi_level_per_eV_per_atom_of_its_element": {"Tb 5d": 0.57, "Cu 3d": 0.15, "Al 3p": 0.21, "Ge 4s": 0.019, "Ge 4p": 0.26}}, "ground_state": {"method": "r²SCAN", "program": "our DFT code", "energy_above_hull_meV_per_atom": 0, "magnetic_order_without_4f_moments": "none"}, "notes_on_the_results": {"notes": ["Within 1.5 eV of the Fermi level the density of states, per eV and atom and averaged over about 0.1 eV, is highest (0.84) at the upper end of that range. Within 1.5 eV of the Fermi level it is lowest (0.17) at −0.95 eV."]}, "run_times": {"this_property": ["Our DFT code, r²SCAN single point with density of states (9 atoms, 324 k-points, 1,936-point k-mesh for the density of states): 19 s on 16 vCPUs (AMD EPYC)."]}}